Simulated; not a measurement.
{"formula": "KCoF3", "space_group": "Pm-3m", "property": "lattice thermal conductivity", "of": {"temperature_K": 600}, "method": {"name": "the phonons' Boltzmann equation with three-phonon, four-phonon and isotope scattering but none by spins, and wave-like tunnelling between branches, on forces from r²SCAN+U", "program": "The DFT code, phono3py 4.13 and FourPhonon 1.3, with our own scripts for the force constants", "known_error": "In our tests near 300 K, some in PBEsol, crystals that were too anharmonic for this method or had imaginary modes came out at 0.3 to 4 times the measured value."}, "notes": ["Those differ slightly, which adds to the error of any difference between the runs, and can by itself fail a check.", "Wavevectors q are in the reciprocal axes of the conventional cell.", "The remaining notes are on the crystal's structure and ground state.", "In our tests on five chlorides and bromides, the gap in r²SCAN with a U was up to 1.5 eV too narrow. We have tested no fluoride, whose gap may be several eV too narrow.", "r²SCAN+U can choose the wrong magnetic order, or give one to a crystal that really has none."], "caution": "Some of these results are doubtful; see the notes after them.", "values": {"conductivity_W_per_m_K": null}, "structure": {"cell": {"a": 4.064}, "sites": [["K", "1a", 0, 0, 0], ["Co", "1b", 0.5, 0.5, 0.5], ["F", "3c", 0, 0.5, 0.5]], "relaxed_in": "r²SCAN+U (U = 2.3 eV on Co)", "starting_structure": "a measured one from the Crystallography Open Database"}, "ground_state": {"method": "r²SCAN+U", "program": "dft", "energy_above_hull_meV_per_atom": 0, "magnetic_order": "antiferromagnetic"}, "notes_on_the_results": {"notes": ["The conductivity isn't settled, since in displacements as large as thermal motion's at 600 K the cubic forces are 33.9% of the harmonic ones, and we trust force constants of the lattice at rest only up to 30%. The fitted force constants give no imaginary phonon.", "Its phonons' widths are on average 19.2% of their frequencies, counting none as over 100%, where we trust this perturbation theory only up to 8%. Without four-phonon scattering, whose calculated rates are unsure once they are so high, the mean width would be 7.5%. The solution itself came to 1.63 W/(m K), as a mean over directions. That and the figures below may be far off, and count as no values. In our tests, crystals that were too anharmonic mostly came out at 0.4 to 0.9 times their measured conductivities, but CuI at 4 times. The force constants were fitted to the forces in 46 randomly displaced supercells, without the long-range forces of Born charges, which couldn't be calculated.", "The forces are those of the antiferromagnetic state that was calculated, at 0 K. Its spins or orbitals then have less symmetry than the crystal, so the fit averages the force constants over their domains, and misses the harmonic forces by 5.0%. Heat that the spins carry is left out, and so is their scattering of phonons. That scattering would lower the lattice's part, above all where the spins are disordered. In our test at 300 K, MnF₂, MnO and MnTe, and NiO and Fe₂O₃ with a U, came out at 0.7 to 1.4 times their measured conductivities, but Cr₂O₃ at 3.4 times.", "The heat capacity is 2.99 MJ/(m³ K). In displacements as large as classical thermal motion's, the cubic forces are 34% of the harmonic ones. The strongest bonds set that figure, which says little of a loosely held atom. Over all the modes, most of which carry little heat, the phonons' widths are on average 19.2% of their frequencies, and would be 7.5% without four-phonon scattering. Four-phonon collisions make 40% of the scattering of those that carry the heat.", "Half of the heat is carried by phonons below 104 cm⁻¹, and nine tenths below 363, in a spectrum that reaches 539. Half is carried by free paths of over 1.00 nm, in modes that hold 5.5% of the heat capacity. Half is carried by phonons that are faster than 2.9 km/s, and half by those that live longer than 0.35 ps. These medians follow whichever modes still carry the heat, so more scattering can raise them.", "By frequency, in steps of 50 cm⁻¹ from zero, the shares of the heat are 19, 29, 9, 10, 12, 8, 2, 5 and 4%, with 2% above 450. By branch, counted from the lowest at each wavevector, the first 6 carry 18, 18, 17, 1, 2 and 3%, and the other 9 together 42%.", "These are the 8 modes with the largest shares of the heat on this mesh of 2,197 wavevectors, each with its number of equivalent wavevectors, its frequency, speed and lifetime, and their joint share: branch 3 at q = (1/13, 0, 0), ×6, 39 cm⁻¹, 6.0 km/s, 4.6 ps, 4.4%; branch 3 at q = (1/13, 1/13, 0), ×12, 52 cm⁻¹, 5.5 km/s, 2.7 ps, 3.7%; branch 2 at q = (1/13, 1/13, 0), ×12, 31 cm⁻¹, 3.4 km/s, 5.2 ps, 2.7%; branch 1 at q = (1/13, 1/13, 0), ×12, 27 cm⁻¹, 3.0 km/s, 5.1 ps, 2.0%; branch 2 at q = (1/13, 0, 0), ×6, 19 cm⁻¹, 3.0 km/s, 8.5 ps, 2.0%; branch 1 at q = (1/13, 0, 0), ×6, 19 cm⁻¹, 3.0 km/s, 8.5 ps, 2.0%; branch 3 at q = (2/13, 1/13, 0), ×24, 80 cm⁻¹, 5.0 km/s, 1.1 ps, 1.9%; branch 3 at q = (1/13, 1/13, 1/13), ×8, 62 cm⁻¹, 5.3 km/s, 2.0 ps, 1.5%. The modes nearest Γ also stand for the longer waves that the mesh misses, so their shares, and those of the lowest frequencies, depend on the mesh. The four-phonon rates are sampled at random, so the lifetime and share of a mode that is scattered mostly that way can be far off.", "It would be 76% higher without four-phonon scattering, the same with one isotope of each element, and 1% lower by relaxation times, which treat every collision as resisting the flow. Tunnelling between modes gives 28% of it, or 0.46 W/(m K), which is left out of the shares of the heat above. Our own correction for the longest sound waves, which phono3py's mesh samples poorly, gives 5% of the conductivity. In grains of 100 nm, whose walls scatter every phonon, it is 1.57 W/(m K), or 96% as much. That includes 0.46 W/(m K) of tunnelling, which was calculated again with the walls' scattering added to the modes' widths. Of the heat in those grains, tunnelling aside, half is carried below 114 cm⁻¹ and nine tenths below 366, and the lowest three branches carry 51%. Tunnelling isn't calculated again for the mean values without four-phonon scattering and with one isotope of each element, but is held at 0.46 W/(m K).", "By the fitted force constants, the lowest optical mode at Γ is 131 cm⁻¹, with 75% of its kinetic energy on K, 13% on F and 12% on Co; and the lowest mode of the waves that double the cell, at R, is 50 cm⁻¹, with 100% of its kinetic energy on F. A mode can be low because its atoms are heavy, so these shares needn't show which atom is held most loosely.", "At 600 K its phonons are strongly damped. Heat then also shifts their frequencies, which is left out, and can change the value by a third or more.", "A separate calculation of its harmonic spectrum, by frozen waves, found no imaginary mode at its own wavevectors."]}, "run_times": {"this_property": ["Drawing of randomly displaced supercells: 1 s on 4 vCPUs (AMD EPYC).", "r²SCAN+U single point, 48 runs (spin-polarised): from 17 s (30 atoms, 12 k-points) to 57 s (50 atoms, 9 k-points) on 16 vCPUs (AMD EPYC), summing to 24 min.", "r²SCAN+U single point, 2 runs (30 atoms, 9 k-points, spin-polarised): 39 to 49 s each on 4 vCPUs (AMD EPYC).", "PBEsol+U single point (10 atoms, 4×4×4 k-mesh, spin-polarised): 10 s on 4 vCPUs (AMD EPYC).", "PBEsol+U search for the lowest filling of the orbitals, 3 runs (10 atoms, 16 k-points, spin-polarised, light settings): 5 to 47 s each on 4 vCPUs (AMD EPYC), summing to 94 s.", "PBEsol+U single point, 7 runs (10 atoms, spin-polarised): from 7 s (48 k-points, light settings) to 14 s (4×4×4 k-mesh) on 4 vCPUs (AMD EPYC), summing to 70 s.", "PBEsol+U relaxation (10 atoms, 4×4×4 k-mesh, spin-polarised, 5 steps): 24 s on 4 vCPUs (AMD EPYC).", "PBEsol+U relaxation, 2 runs (10 atoms, spin-polarised): 9 s (4×4×4 k-mesh, 4 steps) and 26 s (300 k-points, 2 steps) on 16 vCPUs (AMD EPYC).", "PBEsol+U single point with band energies, 3 runs (10 atoms, 300 k-points, spin-polarised): from 13 s (bands at 15 k-points) to 24 s (bands at 230 k-points) on 16 vCPUs (AMD EPYC), summing to 54 s.", "PBEsol+U DFPT permittivity and Born charges with their ground state (10 atoms, 4×4×4 k-mesh, spin-polarised): 66 s on 16 vCPUs (AMD EPYC).", "phono3py and FourPhonon, phonon Boltzmann transport with three-phonon scattering and randomly sampled four-phonon processes, after a fit of force constants to given forces (5 atoms, 2,197 three-phonon q-points): 75 s on 16 vCPUs (Intel Xeon).", "Together these used 7.7 vCPU-hours."]}}